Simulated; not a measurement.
{"formula": "FeRh3Ga4", "space_group": "P4/mmm", "property": "magnetic ordering temperature, exchange couplings and magnons", "method": {"name": "r²SCAN linear response, with a classical Monte Carlo", "program": "The DFT code and UppASD 6.0.2"}, "notes": ["These values belong to the calculated collinear order, which may well not be the real one, and another order would have others.", "The spins are turned slightly, with all the electrons free to relax, and the energy is mapped on E = −Σ J e·e over pairs of unit vectors, so a positive J favours parallel spins.", "The Curie–Weiss temperature is much rougher than an ordering temperature, and can have the wrong sign where couplings compete.", "A coupling's neighbours are the number of such pairs that an atom of its first site has, on average.", "The remaining notes are on the crystal's structure and ground state.", "r²SCAN puts the magnetic metals Cr, Fe and Co too low in energy beside many of their compounds, so one that has been made can seem unstable, most of all where that element is among its competing phases.", "r²SCAN can give a metal moments that are too large, or that the real one lacks, and can choose the wrong order."], "caution": "Some of these results are doubtful; see the notes after them.", "structure": {"cell": {"a": 2.965, "c": 12.155}, "sites": [["Fe", "1a", 0, 0, 0], ["Rh", "1b", 0, 0, 0.5], ["Rh", "2g", 0, 0, 0.2499], ["Ga", "2h", 0.5, 0.5, 0.1217], ["Ga", "2h", 0.5, 0.5, 0.3736]], "relaxed_in": "r²SCAN", "starting_structure": "a calculated one from the Alexandria database"}, "values": {"neel_temperature_K": 354, "mean_field_temperature_K": 551, "curie_weiss_temperature_K": -185, "model_keeps_the_order": true, "magnon_bandwidth_meV": 216, "fastest_magnon_speed_km_per_s": 79, "mean_spins_with_what_they_induce_μB": {"Fe": 1.95}, "chief_couplings": [{"pair": "Fe–Fe", "distance_Å": 2.96, "neighbours": 2, "spins": "parallel", "J_meV": 17.0}, {"pair": "Fe–Fe", "distance_Å": 2.96, "neighbours": 2, "spins": "opposed", "J_meV": 0.9}, {"pair": "Fe–Fe", "distance_Å": 4.19, "neighbours": 4, "spins": "opposed", "J_meV": -27.1}, {"pair": "Fe–Fe", "distance_Å": 5.93, "neighbours": 2, "spins": "parallel", "J_meV": 17.0}, {"pair": "Fe–Fe", "distance_Å": 5.93, "neighbours": 2, "spins": "parallel", "J_meV": -4.0}, {"pair": "Fe–Fe", "distance_Å": 6.63, "neighbours": 8, "spins": "half opposed", "J_meV": {"from": -1.1, "to": -0.8}}, {"pair": "Fe–Fe", "distance_Å": 8.89, "neighbours": 2, "spins": "opposed", "J_meV": 2.5}, {"pair": "Fe–Fe", "distance_Å": 8.89, "neighbours": 2, "spins": "parallel", "J_meV": 0.9}, {"pair": "Fe–Fe", "distance_Å": 9.38, "neighbours": 4, "spins": "opposed", "J_meV": -1.5}, {"pair": "Fe–Fe", "distance_Å": 9.38, "neighbours": 4, "spins": "opposed", "J_meV": 1.2}, {"pair": "Fe–Fe", "distance_Å": 12.51, "neighbours": 8, "spins": "half opposed", "J_meV": -1.5}]}, "ground_state": {"method": "r²SCAN", "program": "dft", "energy_above_hull_meV_per_atom": 55, "magnetic_order": "antiferromagnetic"}, "notes_on_the_results": {"notes": ["In this calculation it is a metal.", "All of one atom's couplings add up to: Fe +168 meV. In such a sum each counts as positive where it favours this order. The model fades them out between 12 and 24 Å, and each sum is of the faded ones, though the chief couplings are given whole. Pairs that the crystal's symmetry relates have different couplings in this order, which no Heisenberg model on a rigid lattice would give. One cause may be that the order strains the cell, so that the pairs' lengths differ from those listed by up to 0.05 Å. The couplings are therefore averaged for all but the magnons, and then add up to: Fe +143 meV. In the model, parallel spins lie 95 meV per spin above this order, with the structure held.", "In the model this order is stable against every small turn, so no spiral, canting or other order lies lower.", "The magnons are from linear spin-wave theory without anisotropy. The long waves' speed in the slowest direction couldn't be settled. The higher magnons would be broadened by the electrons' spin flips.", "The response is on a k-mesh of 400 points, with a smearing of 0.1 eV.", "A metal's distant couplings converge slowly. In our test on 142 metals of up to 16 atoms, by the force theorem, a k-mesh 1.5 times as fine, with the couplings faded out by 36 Å, changed the mean-field temperature by a median 1%. It changed those stiffnesses and magnon speeds that we would give as values by a median 3%, and one in ten by over 14%, and it reversed the order's stability against small turns in 9 of the metals.", "The remaining notes are on the crystal's structure and ground state.", "In its magnetic order, a distortion strains the crystal by up to 0.6%, which is averaged out in the structure that is given."]}, "run_times": {"this_property": ["r²SCAN single point (16 atoms, 80 k-points, spin-polarised, light settings): 17 s on 4 vCPUs (AMD EPYC).", "r²SCAN single point with exchange couplings (16 atoms, 400 k-points, spin-polarised): 17 min on 16 vCPUs (Intel Xeon).", "UppASD, classical Heisenberg Monte Carlo temperature scan with the model's ground state and spin waves (2 spins and 502 couplings per cell, supercells of some thousands of spins): 5.4 min on 2 vCPUs (AMD EPYC).", "Together these used 4.6 vCPU-hours."]}}